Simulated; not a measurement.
{"formula": "FeBO3", "space_group": "R-3c", "property": "lattice thermal conductivity", "of": {"temperature_K": 600}, "method": {"name": "the phonons' Boltzmann equation with three-phonon, four-phonon and isotope scattering but none by spins, and wave-like tunnelling between branches, on forces from r²SCAN+U", "program": "The DFT code, phono3py 4.13 and FourPhonon 1.3, with our own scripts for the force constants", "known_error": "In our test of r²SCAN near 300 K on 44 crystals that are bonded in three dimensions, it lay typically 13% above single crystals' measured values and 50% above polycrystals', and one in ten was off by a factor of 2. None of those was a metal or a magnet, or held hydrogen."}, "notes": ["The conductivity is a mean over directions, for the perfect lattice as it is at 0 K, whether or not that survives to this temperature.", "The force constants were fitted to the forces in 96 randomly displaced supercells, with Born charges found by perturbation theory with PBEsol+U, on the crystal as relaxed in that, with a U of 3.5 eV on Fe.", "The forces are those of the antiferromagnetic state that was calculated, at 0 K. Heat that the spins carry is left out, and so is their scattering of phonons. That scattering would lower the lattice's part, above all where the spins are disordered. In our test at 300 K, MnF₂, MnO and MnTe, and NiO and Fe₂O₃ with a U, came out at 0.7 to 1.4 times their measured conductivities, but Cr₂O₃ at 3.4 times.", "The strongest bonds set the cubic forces' share, which says little of a loosely held atom.", "The carriers' medians are weighted by the heat that each mode carries, and that of the free path needn't be the product of the other two. These medians follow whichever modes still carry the heat, so more scattering can raise them.", "Branches are counted from the lowest at each wavevector.", "The phonons' mesh has 1,089 wavevectors, and a listed mode's share of the heat is that of all its equivalent wavevectors together. The modes nearest Γ also stand for the longer waves that the mesh misses, so their shares, and those of the lowest frequencies, depend on the mesh.", "Tunnelling between branches is in the conductivity, and is left out of the shares of the heat and of the medians.", "The grains' walls are taken to scatter every phonon. The values by axis within one grain have the bulk crystal's tunnelling.", "The heat capacity and the diffusivity too are the vibrations' alone.", "Wavevectors q are in the reciprocal axes of the conventional cell.", "The remaining notes are on the crystal's structure and ground state.", "In our tests on oxides, the gap in r²SCAN with a U missed measured ones by 0.5 eV on average, and was about as often too wide as too narrow.", "r²SCAN+U can choose the wrong magnetic order, or give one to a crystal that really has none."], "structure": {"cell": {"a": 4.633, "c": 14.535}, "sites": [["Fe", "6b", 0, 0, 0], ["B", "6a", 0, 0, 0.25], ["O", "18e", 0.2972, 0, 0.25]], "relaxed_in": "r²SCAN+U (U = 2.5 eV on Fe)", "starting_structure": "a measured one from the Crystallography Open Database"}, "values": {"conductivity_W_per_m_K": 8.0, "conductivity_by_axis_W_per_m_K": {"a": 8.3, "b": 8.3, "c": 7.3}, "isotopically_pure_conductivity_W_per_m_K": 8.2, "conductivity_in_100_nm_grains_W_per_m_K": 6.4, "conductivity_by_axis_within_one_100_nm_grain_W_per_m_K": {"a": 6.8, "b": 6.8, "c": 5.7}, "frequency_below_which_heat_is_carried_in_100_nm_grains_cm-1": {"50%": 145, "90%": 305}, "percent_of_heat_by_the_lowest_three_branches_in_100_nm_grains": 69, "lattice_thermal_diffusivity_mm2_per_s": 2.1, "isochoric_heat_capacity_MJ_per_m3_K": 3.89, "heat_carriers": {"median_free_path_nm": 15, "median_speed_km_per_s": 4.4, "median_lifetime_ps": 2.9, "percent_of_heat_capacity_that_carries_half_the_heat": 1.4}, "frequency_below_which_heat_is_carried_cm-1": {"50%": 129, "90%": 287}, "percent_of_heat_by_frequency_cm-1": {"0 to 50": 11, "50 to 100": 27, "100 to 150": 23, "150 to 200": 17, "200 to 250": 7, "250 to 300": 6, "300 to 350": 4, "over 350": 5}, "percent_of_heat_by_branch": {"1": 24, "2": 23, "3": 28, "4": 6, "5": 4, "6": 1, "7 to 30": 14}, "modes_that_carry_the_most_heat": [{"branch": 3, "at": "q = (1/11, 0, 0)", "equivalent_wavevectors": 6, "frequency_cm-1": 74, "speed_km_per_s": 9.6, "lifetime_ps": 8.4, "percent_of_heat": 4.5}, {"branch": 2, "at": "q = (1/11, 0, 0)", "equivalent_wavevectors": 6, "frequency_cm-1": 42, "speed_km_per_s": 5.5, "lifetime_ps": 21, "percent_of_heat": 3.7}, {"branch": 3, "at": "q = (0, 0, 1/3)", "equivalent_wavevectors": 2, "frequency_cm-1": 58, "speed_km_per_s": 7.5, "lifetime_ps": 26, "percent_of_heat": 3.3}, {"branch": 2, "at": "q = (1/11, 0, 1/3)", "equivalent_wavevectors": 6, "frequency_cm-1": 50, "speed_km_per_s": 4.6, "lifetime_ps": 22, "percent_of_heat": 2.4}, {"branch": 3, "at": "q = (0, 1/11, 1/3)", "equivalent_wavevectors": 6, "frequency_cm-1": 88, "speed_km_per_s": 8.1, "lifetime_ps": 6.9, "percent_of_heat": 2.4}, {"branch": 1, "at": "q = (1/11, 0, 0)", "equivalent_wavevectors": 6, "frequency_cm-1": 34, "speed_km_per_s": 4.5, "lifetime_ps": 14, "percent_of_heat": 1.7}, {"branch": 3, "at": "q = (1/11, 1/11, 1/3)", "equivalent_wavevectors": 12, "frequency_cm-1": 135, "speed_km_per_s": 8.4, "lifetime_ps": 2.8, "percent_of_heat": 1.7}, {"branch": 1, "at": "q = (0, 1/11, 1/3)", "equivalent_wavevectors": 6, "frequency_cm-1": 52, "speed_km_per_s": 4.8, "lifetime_ps": 14, "percent_of_heat": 1.7}], "heat_capacity_weighted_anharmonic_linewidth_percent_of_frequency": 2.3, "cubic_forces_at_classical_thermal_displacements_percent_of_harmonic": 18, "four_phonon_percent_of_heat_carrying_phonons_scattering": 8, "tunnelling_percent_of_conductivity": 7}, "ground_state": {"method": "r²SCAN+U", "program": "dft", "energy_above_hull_meV_per_atom": 0, "magnetic_order": "antiferromagnetic"}, "notes_on_the_results": {"notes": ["The conductivity would be 8% higher without four-phonon scattering, and 2% higher in the relaxation-time approximation.", "Our own correction for the longest sound waves, which phono3py's mesh samples poorly, gives 10% of the conductivity.", "Tunnelling isn't calculated again for the mean values without four-phonon scattering, with one isotope of each element and in grains, but is held at 0.53 W/(m K).", "By the fitted force constants, the lowest optical mode at Γ is 223 cm⁻¹, with 66% of its kinetic energy on Fe and 32% on O; and the lowest mode of the waves that double the cell, at q = (0, 1/2, 1), is 149 cm⁻¹, with 87% of its kinetic energy on Fe and 11% on O.", "A separate calculation of its harmonic spectrum, by frozen waves, found no imaginary mode at its own wavevectors."]}, "run_times": {"this_property": ["Drawing of randomly displaced supercells: 1 s on 4 vCPUs (AMD EPYC).", "r²SCAN+U single point, 88 runs (spin-polarised): from 8 s (30 atoms, 18 k-points) to 21 s (50 atoms, 16 k-points) on 16 vCPUs, summing to 19 min.", "r²SCAN+U single point, 12 runs (30 atoms, spin-polarised): from 16 s (9 k-points) to 26 s (12 k-points) on 4 vCPUs (AMD EPYC), summing to 3.8 min.", "PBEsol+U single point, 2 runs (10 atoms, spin-polarised): 5 s (100 k-points) and 9 s (448 k-points) on 4 vCPUs (Intel Xeon).", "PBEsol+U relaxation (10 atoms, 100 k-points, spin-polarised, 6 steps): 9 s on 4 vCPUs (Intel Xeon).", "PBEsol+U single point with band energies (10 atoms, 448 k-points, bands at 139 k-points, spin-polarised): 5 s on 16 vCPUs (AMD EPYC).", "PBEsol+U single point with band energies (10 atoms, 448 k-points, bands at 58 k-points, spin-polarised): 21 s on 4 vCPUs (Intel Xeon).", "PBEsol+U DFPT permittivity and Born charges with their ground state (10 atoms, 196 k-points, 256-point k-mesh for the field's response in a reduced basis, 840-point k-mesh for the sum of the electric susceptibility, spin-polarised): 4.5 min on 16 vCPUs (Intel Xeon).", "phono3py and FourPhonon, phonon Boltzmann transport with three-phonon scattering and randomly sampled four-phonon processes, after a fit of force constants to given forces (10 atoms, 1,089 three-phonon q-points): 4.1 min on 16 vCPUs (Intel Xeon).", "Together these used 7.6 vCPU-hours."]}}